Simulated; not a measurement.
{"formula": "NdAlO3", "space_group": "R-3c", "property": "Seebeck coefficient against doping and temperature", "of": {"carriers": "electrons"}, "method": {"name": "Boltzmann equation at a constant relaxation time, on HSE06's bands without spin–orbit coupling, as our own script fitted them to its levels and r²SCAN's", "program": "Our DFT code and BoltzTraP2 26.3.1", "known_error": "In our only tests with gaps over 1 eV in r²SCAN, on three oxides and TiCoSb, whose gaps reach 2.2 eV, it fell short of all 14 measured coefficients, typically by a third. Those tests were with spin–orbit coupling."}, "notes": ["BoltzTraP2 interpolated the bands from 232 k-points that symmetry leaves distinct, and misses further points near the edges by about 2 meV.", "Each mass is that of one parabolic band with as many electrons and the same conductivity or Seebeck coefficient.", "The values without an axis are for grains of all orientations side by side.", "While one sign of carrier conducts, the coefficient depends on how the relaxation time changes with energy, and not on its length. The second set of values has scattering in proportion to the density of states, which in doped crystals missed measurements by more, nearly always falling short, and sometimes had the wrong sign.", "The highest power factor is sought among the dopings of 10¹⁷ to 10²¹ per cm³ that give the coefficient the carriers' own sign, and leave the Fermi level within 0.5 eV of the gap.", "Doping only moves the Fermi level in the static crystal's bands, which is crude at 10²¹ per cm³. Phonon drag and polarons are left out, and whether the crystal can be so doped or so heated isn't calculated.", "The remaining notes are on the crystal's structure and ground state.", "Nd is calculated as trivalent, with its 4f electrons held in the core, so their moment and levels are left out. Its PAW file is pslibrary's, regenerated with an added f projector that was set by agreement with VASP.", "The gap in r²SCAN is usually too narrow, but the 4f levels that are left out, above all Pr's and Tb's, can really lie inside a wide gap, and make the real one narrower still."], "structure": {"cell": {"a": 5.335, "c": 12.914}, "sites": [["Nd", "6a", 0, 0, 0.25], ["Al", "6b", 0, 0, 0], ["O", "18e", 0.4514, 0, 0.25]], "relaxed_in": "r²SCAN", "starting_structure": "a calculated one from the Materials Project"}, "values": {"net_doping_per_cm3": [1e+18, 1e+19, 1e+20, 1e+21], "seebeck_coefficient_microvolt_per_K": {"300 K": [-538, -341, -154, -36], "600 K": [-620, -422, -228, -71], "900 K": [-668, -470, -274, -101]}, "seebeck_coefficient_with_scattering_by_density_of_states_microvolt_per_K": {"300 K": [-501, -306, -127, -23], "600 K": [-585, -388, -196, -49], "900 K": [-632, -434, -240, -73]}, "seebeck_coefficient_by_axis_microvolt_per_K": {"a": {"300 K": [-537, -340, -153, -36], "600 K": [-619, -421, -227, -70], "900 K": [-667, -469, -273, -101]}, "c": {"300 K": [-541, -343, -156, -36], "600 K": [-623, -425, -230, -72], "900 K": [-670, -472, -276, -102]}}, "conductivity_over_relaxation_time_1e18_per_ohm_m_s": {"300 K": [0.034, 0.34, 3.5, 37], "600 K": [0.035, 0.35, 3.6, 36], "900 K": [0.036, 0.36, 3.6, 36]}, "conductivity_over_relaxation_time_by_axis_1e18_per_ohm_m_s": {"a": {"300 K": [0.035, 0.35, 3.6, 37], "600 K": [0.036, 0.36, 3.6, 36], "900 K": [0.036, 0.36, 3.6, 36]}, "c": {"300 K": [0.033, 0.33, 3.4, 37], "600 K": [0.034, 0.34, 3.5, 36], "900 K": [0.035, 0.35, 3.5, 36]}}, "fermi_level_above_the_conduction_band_bottom_eV": {"300 K": [-0.1, -0.04, 0.04, 0.28], "600 K": [-0.25, -0.13, 0.01, 0.27], "900 K": [-0.41, -0.23, -0.04, 0.26]}, "conductivity_mass_in_electron_masses": {"300 K": [0.82, 0.82, 0.8, 0.77], "600 K": [0.8, 0.79, 0.79, 0.77], "900 K": [0.79, 0.79, 0.78, 0.78]}, "seebeck_mass_in_electron_masses": {"300 K": [1.4, 1.4, 1.4, 1.2], "600 K": [1.3, 1.3, 1.3, 1.2], "900 K": [1.3, 1.3, 1.3, 1.2]}, "highest_power_factor_over_relaxation_time_1e10_W_per_m_K2_s": {"300 K": 8.4, "600 K": 22, "900 K": 39}, "doping_at_that_power_factor_per_cm3": {"300 K": 1e+20, "600 K": 3e+20, "900 K": 5e+20}, "seebeck_coefficient_at_that_power_factor_microvolt_per_K": {"300 K": -138, "600 K": -140, "900 K": -141}, "gap_of_these_bands_eV": 5.74}, "ground_state": {"method": "r²SCAN", "program": "our DFT code", "energy_above_hull_meV_per_atom": 0, "magnetic_order_without_4f_moments": "none"}, "notes_on_the_results": {"notes": ["The bands are r²SCAN's, corrected by a fit to HSE06's own levels at 61 k-points. Near the edges the fit misses a point that is left out of it by about 2 meV, on average.", "The bands have a gap of 5.74 eV, against a gap of 4.76 eV in r²SCAN. The 4f electrons of Nd are held in the core. That leaves out their moments, which would scatter the carriers, and their levels, which may lie in the gap and trap them.", "Within 0.3 eV of their bottom, the conduction bands have minima at Γ (one valley, shared by 2 bands).", "These bands leave out spin–orbit coupling, which our DFT code can't give with the PAW files that we made to hold 4f in the core. It would change the coefficient wherever it splits or moves a band's edge, and may well split the electrons', which several bands share. In VASP's r²SCAN, the bands have a gap of 4.73 eV with it, and a gap of 4.76 eV without."]}, "run_times": {"this_property": ["Our DFT code, r²SCAN single point with band energies, 5 runs (10 atoms, 108 k-points): from 5 s (bands at 13 k-points) to 15 s (bands at 170 k-points) on 4 vCPUs (AMD EPYC), summing to 42 s.", "Gaussian-process model of a hybrid's correction to the bands, 3 runs: 1 to 2 s each on 4 vCPUs (AMD EPYC), summing to 5 s.", "Our DFT code, HSE06 single point with band energies, 2 runs (10 atoms, 4×4×4 k-mesh, light settings): 70 s (bands at 20 k-points) and 2.2 min (bands at 28 k-points) on 16 vCPUs (AMD EPYC).", "BoltzTraP2, band interpolation and Boltzmann transport (10 atoms, 11 bands, 232 irreducible k-points): 13 s on 4 vCPUs (AMD EPYC).", "BoltzTraP2, band interpolation and search for valleys (10 atoms, 11 bands, 232 irreducible k-points): 5 s on 4 vCPUs (AMD EPYC).", "Together these used 58 vCPU-minutes."]}}